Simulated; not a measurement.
{"formula": "CsPuRuO6", "space_group": "Imma", "property": "relaxed structure and formation energy", "method": {"name": "r²SCAN+U (U = 1 eV on Pu)", "program": "dft", "known_error": "On 18 oxides and halides of Np and Pu in our tests, each left out of the fit of its elements' energies, it missed measured formation enthalpies by 0.04 eV per atom on average, but, partly against estimated enthalpies, it put some halides 0.05 to 0.27 too low."}, "notes": ["A learned potential took the relaxation's first steps, and DFT finished it. No distortion of lower symmetry was looked for, except any that an order of spins or orbitals brings, so the crystal may be unstable against one.", "The values with spin–orbit coupling rest on a further run, with no atom moved and the spins started along c. All the others leave it out.", "The hull is built from a list of measured and predicted phases of these elements, in the same method. Most of those were relaxed by a learned potential and then loosely by DFT, which in a few left the potential's cell as it was.", "The energies of the metals with a U, and of O₂, F₂ and Cl₂, each have a shift that is fitted to measured formation enthalpies.", "The density takes Pu's mass number as 244.", "A label such as O1 counts that element's sites, in the structure's order.", "The formation energy is relative to bcc Cs, Pu's fitted energy, hcp Ru and O₂'s fitted energy.", "Our list of phases has no other structure of this formula, so none was compared.", "The moments on plutonium are the spins alone, without the orbital moment, which opposes the spin and is usually as large or larger. The real moments on plutonium, and their order, may be quite different, or they may vanish.", "Plutonium has no stable isotope, so this crystal is radioactive.", "The formation energy isn't corrected for spin–orbit coupling.", "The magnetic orders were compared without spin–orbit coupling, which is strong on Ru, and can change which is lowest.", "r²SCAN+U can choose the wrong magnetic order, or give one to a crystal that really has none."], "caution": "Some of these results are doubtful; see the notes after them.", "structure": {"cell": {"a": 7.225, "b": 7.812, "c": 10.489}, "sites": [["Cs", "4e", 0, 0.25, 0.6099], ["Pu", "4a", 0, 0, 0], ["Ru", "4c", 0.25, 0.25, 0.25], ["O", "4e", 0, 0.25, 0.2961], ["O", "4e", 0, 0.25, 0.9244], ["O", "16j", 0.204, 0.0739, 0.1231]], "relaxed_in": "r²SCAN+U (U = 1 eV on Pu)", "before_relaxation": {"source": "a calculated one from the Alexandria database", "space_group": "Imma", "cell": {"a": 7.245, "b": 7.833, "c": 10.629}, "sites": [["Cs", "4e", 0, 0.25, 0.6158], ["Pu", "4a", 0, 0, 0], ["Ru", "4c", 0.25, 0.25, 0.25], ["O", "4e", 0, 0.25, 0.2912], ["O", "4e", 0, 0.25, 0.9252], ["O", "16j", 0.2002, 0.0693, 0.1214]]}}, "values": {"formation_energy_eV_per_atom": -1.981, "energy_above_hull_meV_per_atom": 112, "band_gap_eV": 0.27, "gap_is_direct": false, "least_direct_gap_eV": 0.52, "density_g_per_cm3": 6.44, "volume_Å3_per_atom": 16.45, "magnetic_order": "ferrimagnetic", "kind_of_order_is_decided_in_this_method": true, "net_moment_μB_per_formula_unit": 2.0, "band_gap_with_spin_orbit_eV": 0.24, "dimensions_of_bonding": 3, "is_polar": false, "nearest_neighbours_Å": {"Ru–O": 1.87, "Pu–O": 2.04, "Cs–O": 3.29}, "neighbours": {"Cs": "12 O at 3.29 to 3.63 Å [6 more O at 4.03 to 4.05 Å]", "Pu": "6 O (4 at 2.04 and 2 at 2.11 Å) [PuO₆ octahedron]", "Ru": "6 O (2 at 1.87 and 4 at 1.94 Å) [RuO₆ octahedron]", "O1": "2 Ru at 1.87 Å (150° apart) and 1 Cs at 3.29 Å", "O2": "2 Pu at 2.11 Å (136° apart) and 3 Cs (1 at 3.30 and 2 at 3.63 Å)", "O3": "1 Ru at 1.94 Å, 1 Pu at 2.04 Å and 2 Cs at 3.32 and 3.53 Å"}, "shortest_distances_of_other_pairs_Å": {"Ru–Ru": 3.61, "Pu–Ru": 3.74, "Pu–Pu": 3.91}, "lowest_mixture_of_other_formulas": [{"formula": "CsRuO4", "space_group": "Pnma", "share_of_atoms": 0.667, "formation_energy_eV_per_atom": -1.333, "structure_is_by_analogy": true}, {"formula": "PuO2", "space_group": "Fm-3m", "share_of_atoms": 0.333, "formation_energy_eV_per_atom": -3.613, "structure_is_from": "the Materials Project"}], "energy_above_that_mixture_meV_per_atom": 112}, "notes_on_the_results": {"notes": ["Through its 6 O, Pu shares corners with 2 Pu (Pu–O–Pu 136°) and 4 Ru. Through its 6 O, Ru shares corners with 4 Pu and 2 Ru (Ru–O–Ru 150°). That count leaves out Cs.", "In its magnetic order, a distortion shifts atoms by up to 0.03 Å, which is averaged out in the structure that is given.", "Occupations of the f shells' natural orbitals, out of 1 for each spin, with U = 1 eV on Pu: Pu, majority 0.99, 0.95, 0.56, 0.45, 0.30, 0.25, 0.20 and minority 0.28, 0.24, 0.22, 0.14, 0.12, 0.09, 0.00. These 5f orbitals are found without spin–orbit coupling, which would mix them, so the real states are combinations of them.", "The electrons with a U may settle in several states, and this is the lowest that a search found in this cell.", "Both edges of the gap belong to the majority spin. The least direct gap within one spin lies at the zone-boundary point k = (0.5, 0, 0.5). Here k is in the reciprocal axes of the conventional cell.", "Spin–orbit coupling changes the gap by at most a third, and on average narrows the direct gaps by under a third of the least one, so the bands are taken not to be inverted by it.", "The crystal has moments on Ru, which has no U, and in our tests on such compounds so narrow a gap in r²SCAN+U was typically a seventh of HSE06's."]}, "run_times": {"relaxation_and_ground_state": ["The learned potential PET-OMat, first guess at the structure, which DFT may not use (18 atoms): 9 s on 4 vCPUs (AMD EPYC).", "r²SCAN+U single point, 7 runs (18 atoms): from 46 s (105 k-points, light settings) to 6.6 min (36 k-points, spin-polarised) on 4 vCPUs (Intel Xeon), summing to 15 min.", "r²SCAN+U single point, 20 runs (spin-polarised): from 14 s (18 atoms, 105 k-points, light settings) to 9.1 min (36 atoms, 60 k-points, light settings) on 16 vCPUs, summing to 45 min.", "r²SCAN+U search for the lowest filling of the orbitals, 3 runs (18 atoms, 2×2×2 k-mesh, spin-polarised, light settings): 40 s to 5.5 min each on 4 vCPUs (Intel Xeon), summing to 7.7 min.", "r²SCAN+U relaxation, 6 runs (spin-polarised): from 66 s (18 atoms, 4×4×4 k-mesh, 6 steps) to 8.6 min (36 atoms, 32 k-points, 9 steps) on 16 vCPUs, summing to 23 min.", "r²SCAN+U single point with band energies, 3 runs (18 atoms, spin-polarised): from 16 s (48 k-points, bands at 17 k-points) to 1.9 min (5×5×5 k-mesh, bands at 148 k-points) on 16 vCPUs, summing to 3.4 min.", "r²SCAN+U+SOC single point with band energies, 2 runs (18 atoms, 48 k-points): 6.8 min (bands at 17 k-points) and 13 min (with a search for the band edges over many further k-points) on 16 vCPUs (Intel Xeon).", "Together these used 26 vCPU-hours."]}}